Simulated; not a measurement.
{"formula": "CaLa2N", "space_group": "R-3m", "property": "optical response and colour of a metal", "method": {"name": "r²SCAN+rVV10", "program": "dft", "known_error": "In our tests on 21 metals, its reflectance near 633 nm missed the measured one by 4 percentage points in the median, but by 19 to 28 in copper, TiN and AuAl₂, and in an earlier test by 38 in VN."}, "notes": ["The spectrum is that of independent particles, without local fields or spin–orbit coupling. The free electrons' damping isn't calculated, but taken as 0.1 eV. The transitions between bands are smeared by 0.1 eV, and their lifetimes, which would smooth peaks and dips, are left out.", "A reflectance is a flat surface's at normal incidence, and the colour is that of its mirror reflection in daylight. They and ε are means over polarisations. The film is free-standing and has that mean ε, and the sunlight is AM1.5G. The sphere is far smaller than the wavelength, and a value for a range is a mean over photon energy. The dip is the lowest clear local minimum from 390 to 750 nm, and its place is only rough.", "These are the figures of the magnetic order that is given, and can change much with that order. The plasma energy and colour can be far off if the moments are false. r²SCAN+rVV10 misplaces the f levels of La, so the transitions from or to them are unreliable.", "The lowest plasmon is taken as the first energy at which ε₁ rises through zero with an ε₂ under 2, or under 5 if that zero is sharp. The strongest peak of energy loss can lie far higher. Over 8 eV ε₁ often grazes zero, so the plasmon can be many eV wide, and another zero could have counted. Its energy hasn't been tested against measurement.", "The remaining notes are on the crystal's structure and ground state.", "r²SCAN+rVV10 can give a metal moments that are too large, or that the real one lacks, and can choose the wrong order."], "caution": "The crystal's structure or ground state is in some doubt; see the notes after the results.", "structure": {"cell": {"a": 3.782, "c": 29.115}, "sites": [["Ca", "3a", 0, 0, 0], ["La", "6c", 0, 0, 0.2146], ["N", "3b", 0, 0, 0.5]], "relaxed_in": "r²SCAN+rVV10", "starting_structure": "a calculated one from the Alexandria database"}, "values": {"unscreened_plasma_energy_of_free_electrons_eV": 1.59, "least_unscreened_plasma_energy_over_polarisations_eV": 1.13, "polarisation_of_plasmon_and_onset": "across c", "lowest_plasmon_eV": 10.96, "interband_onset_eV": null, "reflectance_percent": {"450 nm": 23, "550 nm": 43, "633 nm": 54, "650 nm": 56}, "permittivity_at_633_nm": {"ε1": -4.5, "ε2": 6.6}, "dip_in_reflectance": {"wavelength_nm": 400, "reflectance_percent": 18}, "interband_ε2": {"0.5 eV": 46, "0.75 eV": 34, "1 eV": 31, "1.25 eV": 21, "1.5 eV": 15, "2 eV": 6.2, "3 eV": 3.5, "5 eV": 4.8}, "plasmonic_quality_−ε1/ε2_at_633_nm": 0.68, "colour_CIELAB": {"L*": 72, "a*": 3, "b*": 27, "C*": 27}, "sunlight_absorbed_by_an_opaque_piece_percent": 49, "daylight_through_a_10_nm_film_percent": 60, "width_of_hyperbolic_range_eV": 0.0, "absorption_of_a_small_sphere_in_water_um2_per_um3": {"400 to 700 nm": 36, "700 to 1350 nm": 8.4}, "mean_interband_ε2_from_800_to_2500_nm": 29}, "ground_state": {"method": "r²SCAN+rVV10", "program": "dft", "energy_above_hull_meV_per_atom": 46, "magnetic_order": "antiferromagnetic"}, "notes_on_the_results": {"notes": ["The free electrons' plasma energy is 1.59 eV (1.8 across c and 1.1 along c). The plasmon is given for light polarised across c, where the crystal conducts best. That polarisation's ε₁ first rises through zero at 0.30 eV, but with an ε₂ of 53 that is too damped to count as a plasmon. The lowest zero that is sharp, or has little loss, is the plasmon at 10.96 eV. By axis, the lowest plasmons are: none under 8 eV (a zero at 0.30 eV is too damped) across c and 7.63 eV (a zero at 0.53 eV is too damped) along c.", "Up to 8 eV, the mean ε₂ of the transitions between bands has a local peak of 6.6 at 4.2 eV. For light polarised across c, the ε₂ of the transitions between bands is already over 1 at 0.3 eV, the lowest energy that is looked at, so no onset is given. A clear window, in which it stays under 1 just above the plasmon, is looked for only where the plasmon lies under 5 eV.", "At 633 nm, depending on the polarisation, it reflects 52% across c and 60% along c, a contrast of 8 points.", "Between 0.5 and 5 eV, a small sphere of it in water absorbs with its most prominent peak at 2.32 eV, where its cross-section for each volume is 49 μm² per μm³ and ε is −2.6 + 3.5i for the polarisation that absorbs most. By 5 eV that cross-section has risen further, to 61. The sphere's plasmon needs ε₁ near −3.5 and a small ε₂.", "From 5.71 eV to 6.33 eV, ε₁ is negative for one polarisation and positive for another, and that is the widest of several such stretches. But to count as hyperbolic it has to be larger in size than ε₂ in both, and no such range is 0.05 eV wide. Within that stretch it comes nearest at 6.19 eV, where ε is −0.69 + 3.6i across c and 0.69 + 3.7i along c.", "The remaining notes are on the crystal's structure and ground state.", "Another structure of this formula, one from Alexandria in space group P-3m1, lies 6 meV per atom below the crystal."]}, "run_times": {"this_property": ["r²SCAN+rVV10 single point with independent-particle optics (8 atoms, 1,323 k-points, 162 bands, k·p interpolation between the k-points, spin-polarised): 3.8 min on 16 vCPUs (Intel Xeon)."]}}